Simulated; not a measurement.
{"formula": "K3SmTb2S6", "space_group": "C2/m", "property": "Bader charges", "method": {"name": "r²SCAN+rVV10, with Bader's analysis of the density", "program": "our DFT code", "known_error": "In our tests on ten compounds of lanthanides with 4f in the core, our DFT code's charge on the lanthanide was 0.03 to 0.08 e higher than VASP's, and no other element's differed by more."}, "notes": ["A Bader charge is not an oxidation state: in a salt it's usually smaller, and in an alloy it also counts how the atoms share the space.", "Our own script averages the atoms' charges, and gives any maximum of the density on a bond between two like atoms of a non-metal or metalloid to those atoms.", "The remaining notes are on the crystal's structure and ground state.", "Sm and Tb are calculated as trivalent, with their 4f electrons held in the core, so those moments and levels are left out. Their PAW files are pslibrary's, regenerated with an added f projector that was set by agreement with VASP.", "Sm's empty 4f level may really lie below the conduction band, and narrow the gap.", "The gap in r²SCAN+rVV10 is usually too narrow, unless a real 4f level lies inside it."], "structure": {"cell": {"a": 7.034, "b": 12.186, "c": 7.642, "beta": 107.88}, "sites": [["K", "2a", 0, 0, 0], ["K", "4g", 0, 0.334, 0], ["Sm", "2d", 0, 0.5, 0.5], ["Tb", "4h", 0, 0.1668, 0.5], ["S", "4i", 0.2312, 0, 0.7061], ["S", "8j", 0.2375, 0.3312, 0.7062]], "relaxed_in": "r²SCAN+rVV10", "starting_structure": "a calculated one from the Alexandria database"}, "values": {"mean_charges_e": {"K": 0.8, "Sm": 1.95, "Tb": 1.96, "S": -1.38}, "mean_basin_volumes_Å3": {"K": 20.7, "Sm": 17.8, "Tb": 16.3, "S": 33.2}}, "ground_state": {"method": "r²SCAN+rVV10", "program": "our DFT code", "energy_above_hull_meV_per_atom": 1, "magnetic_order_without_4f_moments": "none"}, "run_times": {"this_property": ["Our DFT code, r²SCAN+rVV10 single point with Bader charges (12 atoms, 135 k-points): 15 s on 16 vCPUs (Intel Xeon)."]}}